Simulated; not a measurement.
{"formula": "Co2P3O10", "space_group": "P2_1/m", "property": "refractive index and optical absorption", "method": {"name": "r²SCAN+U by independent particles, moved to HSE06's gap, without excitons, local fields, phonons or spin–orbit coupling", "program": "dft", "known_error": "We have no test on magnets, and in our tests on 54 other crystals with direct gaps over 1.2 eV, it missed the refractive index measured below the gap by 3% on average."}, "notes": ["HSE06 can hold up moments and open a false gap in a compound that is really a metal, as many with one d electron or a mixed valence are.", "The onsets share the error of HSE06's gap. In our tests on 44 magnetic insulators of 3d metals, HSE06 missed the measured gap, mostly an edge of absorption, by 0.7 eV on average, and was usually too wide.", "The remaining notes are on the crystal's structure and ground state.", "In our tests on oxides, the gap in r²SCAN with a U missed measured ones by 0.5 eV on average, and was about as often too wide as too narrow.", "r²SCAN+U can choose the wrong magnetic order, or give one to a crystal that really has none."], "caution": "Some of these results are doubtful; see the notes after them.", "values": {"refractive_index_at_long_wavelengths": 2.51, "electronic_permittivity": 6.32, "refractive_index_at_589_nm": 1.57, "refractive_index_at_589_nm_by_polarisation": {"along b": 1.16, "at 30° from c": 1.49, "at 22° from a": 1.97}, "birefringence_at_long_wavelengths": 1.507, "birefringence_at_589_nm": 0.806, "abbe_number": null, "onset_of_direct_absorption_at_1_per_μm_eV": 0.8, "onset_above_band_gap_eV": 0.0, "onset_of_direct_absorption_at_10_per_μm_eV": 0.8, "direct_absorption_at_589_nm_per_μm": 4.9, "efficiency_of_an_ideal_solar_cell_0.5_μm_thick_by_direct_absorption_percent": 25.7}, "structure": {"cell": {"a": 4.669, "b": 8.359, "c": 8.879, "beta": 98.58}, "sites": [["Co", "4f", 0.0514, 0.071, 0.3307], ["P", "2e", 0.3336, 0.25, 0.8129], ["P", "2e", 0.4751, 0.25, 0.1491], ["P", "2e", 0.6114, 0.25, 0.5399], ["O", "2e", 0.2993, 0.25, 0.4553], ["O", "2e", 0.5238, 0.25, 0.9759], ["O", "2e", 0.5956, 0.25, 0.7163], ["O", "2e", 0.7881, 0.25, 0.2346], ["O", "4f", 0.1702, 0.0977, 0.7874], ["O", "4f", 0.2266, 0.597, 0.4897], ["O", "4f", 0.3158, 0.0985, 0.1802]], "relaxed_in": "r²SCAN+U (U = 2.3 eV on Co)", "starting_structure": "a calculated one from the Alexandria database"}, "ground_state": {"method": "r²SCAN+U", "program": "dft", "energy_above_hull_meV_per_atom": 27, "magnetic_order": "antiferromagnetic", "kind_of_order_is_decided_in_this_method": false}, "notes_on_the_results": {"notes": ["Every transition is moved up by 0.47 eV, which makes the least direct gap 0.80 eV, as in HSE06. That is also its band gap.", "The transition across r²SCAN+U's least direct gap is weak: its Kane energy 2|p|²/m is 0.14 eV, as a mean over polarisations. Several states lie at each end, and the Kane energy is summed over those at one end. No transition at that point up to 3.0 eV higher has a mean Kane energy of 1 eV. But absorption is strong just above that gap, so the transition across the least direct gap doesn't describe the edge.", "Some polarisation reaches 1 per μm at 0.80 eV, and at 1.26 eV all of them do, a spread of 0.45 eV. The first polarisation lies along b and the last at 34° from c, 90° apart.", "Up to 8 eV, the mean ε₂, smoothed by 0.1 eV, has peaks of 1.1 at 2.4 eV, 0.81 at 4.6 eV and 0.83 at 5.7 eV.", "Light of 589 nm lies above the direct gap, so the index there is the real part of a complex one, which we haven't tested and which can change fast with the wavelength. The mean index doesn't rise from 656 nm to 486, where it is 1.47 and 1.40, so it has no Abbe number.", "Sunlight (AM1.5G) offers 54.2 mA/cm² above the band gap of 0.80 eV, of which a film 500 nm thick on a mirror, with no reflection at its front, absorbs 53.5. With only the radiative loss of a perfect absorber with that gap, a film's efficiency would be 25.7%. That is as uncertain as the absorption near the edge.", "The shift exceeds the gap that it corrects, so the strength of the absorption near the edge is uncertain. Where that absorption is strong, the index is uncertain too, even at long wavelengths. In a magnet one shift for all transitions is crude, and those within an ion's own shell, which colour many such crystals, are missing."]}, "run_times": {"this_property": ["HSE06 single point with band energies, 2 runs (60 atoms, 12 k-points, bands at 6 k-points, spin-polarised): 85 s to 2.3 min each on 32 vCPUs.", "PBEsol+U single point, 2 runs (60 atoms, 4 k-points, spin-polarised): 19 s each on 4 vCPUs (AMD EPYC).", "PBEsol+U search for the lowest filling of the orbitals (60 atoms, 4 k-points, spin-polarised, light settings): 2.4 min on 16 vCPUs (AMD EPYC).", "r²SCAN+U single point with independent-particle optics (60 atoms, 60 k-points, 15-point k-mesh for the optics, 415 bands, k·p interpolation between the k-points, spin-polarised): 2.8 min on 16 vCPUs (AMD EPYC).", "r²SCAN+U single point with independent-particle optics (60 atoms, 60 k-points, 1 k-point for the optics, 107 empty bands, spin-polarised): 3.2 min on 16 vCPUs (AMD EPYC).", "Together these used 4.3 vCPU-hours."]}}